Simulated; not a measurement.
{"formula": "C23H14N2", "space_group": "P2_1", "property": "refractive index and optical absorption", "method": {"name": "r²SCAN+rVV10 by independent particles, moved to HSE06's gap, without excitons, local fields, phonons or spin–orbit coupling", "program": "dft", "known_error": "In our tests on three crystals of molecules or rare-gas atoms the refractive index was 6 to 9% too high, partly because their relaxed cells are denser than the measured ones."}, "notes": ["Local fields, which are strong in a molecule or a molecular ion, would lower the index most along its bonds, and can halve the birefringence.", "The onsets rest on HSE06's gap, which is too narrow in such crystals, and leave out excitons, which lower a real edge and so take back much of that error, or reverse it. In our two tests, that gap lay 0.3 and 0.4 eV above the measured edge of absorption.", "Coordinates of k are in the reciprocal axes of the conventional cell."], "caution": "The crystal's structure or ground state is in some doubt; see the notes after the results.", "structure": {"cell": {"a": 12.999, "b": 3.752, "c": 15.272, "beta": 103.95}, "sites": [["C", "2a", 0.0009, 0, 0.3647], ["C", "2a", 0.0046, 0.9444, 0.2742], ["C", "2a", 0.0844, 0.9145, 0.4379], ["C", "2a", 0.0947, 0.794, 0.2573], ["C", "2a", 0.0994, 0.7057, 0.0898], ["C", "2a", 0.1388, 0.6866, 0.1829], ["C", "2a", 0.1625, 0.5881, 0.0343], ["C", "2a", 0.1757, 0.7589, 0.4217], ["C", "2a", 0.2426, 0.5432, 0.22], ["C", "2a", 0.2407, 0.9098, 0.7622], ["C", "2a", 0.2638, 0.4489, 0.0705], ["C", "2a", 0.2616, 0.5606, 0.3163], ["C", "2a", 0.277, 0.6215, 0.4678], ["C", "2a", 0.2787, 0.9239, 0.8542], ["C", "2a", 0.3043, 0.4249, 0.1628], ["C", "2a", 0.3013, 0.7518, 0.7071], ["C", "2a", 0.3192, 0.6109, 0.5644], ["C", "2a", 0.3284, 0.4998, 0.4014], ["C", "2a", 0.3787, 0.78, 0.8957], ["C", "2a", 0.4025, 0.606, 0.7493], ["C", "2a", 0.421, 0.4583, 0.601], ["C", "2a", 0.439, 0.6215, 0.844], ["C", "2a", 0.4614, 0.4537, 0.6921], ["H", "2a", 0.0212, 0.8136, 0.061], ["H", "2a", 0.0618, 0.5198, 0.7804], ["H", "2a", 0.0706, 0.6141, 0.6222], ["H", "2a", 0.0798, 0.9701, 0.5063], ["H", "2a", 0.1336, 0.607, 0.9616], ["H", "2a", 0.1649, 1.0257, 0.7292], ["H", "2a", 0.232, 0.0514, 0.8953], ["H", "2a", 0.3112, 0.3574, 0.0255], ["H", "2a", 0.3826, 0.3174, 0.1904], ["H", "2a", 0.4053, 0.3753, 0.4135], ["H", "2a", 0.4079, 0.7942, 0.9684], ["H", "2a", 0.4654, 0.3424, 0.5565], ["H", "2a", 0.4615, 0.8358, 0.279], ["H", "2a", 0.5152, 0.5023, 0.8753], ["N", "2a", 0.1722, 0.7111, 0.3321], ["N", "2a", 0.2611, 0.7495, 0.6166]], "relaxed_in": "r²SCAN+rVV10", "starting_structure": "a measured one from the Crystallography Open Database"}, "values": {"refractive_index_at_long_wavelengths": 2.11, "electronic_permittivity": 4.43, "refractive_index_at_589_nm": 2.36, "refractive_index_at_589_nm_by_polarisation": {"along b": 1.76, "at 5° from a": 2.18, "nearly perpendicular to the ab plane": 2.98}, "birefringence_at_long_wavelengths": 0.805, "birefringence_at_589_nm": 1.221, "abbe_number": null, "onset_of_direct_absorption_at_1_per_μm_eV": 2.62, "onset_above_band_gap_eV": 0.12, "onset_of_direct_absorption_at_10_per_μm_eV": 2.63, "direct_absorption_at_589_nm_per_μm": 0, "efficiency_of_an_ideal_solar_cell_0.5_μm_thick_by_direct_absorption_percent": 9.0}, "ground_state": {"method": "r²SCAN+rVV10", "program": "dft", "energy_above_hull_meV_per_atom": 184, "magnetic_order": "none"}, "notes_on_the_results": {"notes": ["Every transition is moved up by 0.51 eV, which makes the least direct gap 2.62 eV, as in HSE06. The band gap in HSE06 is 2.50 eV, and without phonons nothing is absorbed between the two.", "The transition across r²SCAN+rVV10's least direct gap, at the zone-boundary point k = (0, 0, 0.5), is weak: its Kane energy 2|p|²/m is 0.98 eV, as a mean over polarisations. That is summed over the 2 transitions within about 0.03 eV of the lowest. The first transition at that point whose mean Kane energy is 1 eV or more lies 0.97 eV higher. But absorption is strong just above that gap, so the transition across the least direct gap doesn't describe the edge.", "Some polarisation reaches 1 per μm at 2.62 eV, and at 3.58 eV all of them do, a spread of 0.95 eV. The first polarisation lies perpendicular to the ab plane and the last along b, 90° apart. In between, the strongest absorption falls back to 0.10 per μm, at 3.46 eV.", "Up to 10 eV, the mean ε₂, smoothed by 0.1 eV, has 6 peaks, of which the lowest in energy and the most prominent are 5.3 at 3.0 eV, 6.1 at 3.8 eV, 6.0 at 4.8 eV and 2.0 at 7.5 eV.", "The mean index rises by 0.5309 from 656 to 486 nm, for an Abbe number of 2.6, which doesn't count, since the crystal absorbs at or near those wavelengths.", "Sunlight (AM1.5G) offers 6.2 mA/cm² above the band gap of 2.50 eV, of which a film 500 nm thick on a mirror, with no reflection at its front, absorbs 4.4 by direct transitions. With only the radiative loss of a perfect absorber with that gap, a film's efficiency would be 9.0%.", "The remaining notes are on the crystal's structure and ground state.", "Its volume ends 6% smaller than in the measured structure from which it began. The calculation leaves out thermal and zero-point expansion.", "In our tests on crystals of molecules, so narrow a gap in r²SCAN+rVV10 was typically 25 to 40% narrower than HSE06's, which may itself be too narrow."]}, "run_times": {"this_property": ["HSE06 single point with band energies (78 atoms, 18 k-points, bands at 7 k-points): 55 s on 32 vCPUs (Intel Xeon).", "r²SCAN+rVV10 single point with independent-particle optics (78 atoms, 30 k-points, 296 bands, k·p interpolation between the k-points): 63 s on 16 vCPUs (AMD EPYC).", "r²SCAN+rVV10 single point with independent-particle optics (78 atoms, 30 k-points, 1 k-point for the optics, 99 empty bands): 59 s on 16 vCPUs (Intel Xeon).", "Together these used 62 vCPU-minutes."]}}